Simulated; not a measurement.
{"formula": "Ca4MgGa2", "space_group": "R-3m", "property": "plasma frequency and Fermi velocity", "method": {"name": "r²SCAN", "program": "The DFT code and BoltzTraP2 26.3.1", "known_error": "In our tests on 28 metals, its plasma frequencies missed the measured ones by 13% in the median and were mostly too high, most of all in the magnets Fe and FeSn, at 1.7 and 2.6 times the measured."}, "notes": ["BoltzTraP2 interpolated the bands from 826 irreducible k-points. The sums over the Fermi surface are at 300 K, without spin–orbit coupling. The plasma frequency is Drude's, unscreened. All electrons are taken to have one mean free path λ, which isn't calculated. Correlations that make electrons heavier are left out."], "structure": {"cell": {"a": 5.225, "c": 25.456}, "sites": [["Ca", "6c", 0, 0, 0.1294], ["Ca", "6c", 0, 0, 0.3819], ["Mg", "3a", 0, 0, 0], ["Ga", "6c", 0, 0, 0.2563]], "relaxed_in": "r²SCAN", "starting_structure": "a calculated one from the Alexandria database"}, "values": {"plasma_frequency_eV": 1.75, "rms_fermi_velocity_1e5_m_per_s": 2.19, "resistivity_times_mean_free_path_1e-16_ohm_m2": 42.7, "lowest_plasma_frequency_eV": 1.62, "highest_plasma_frequency_eV": 1.81, "resistivity_times_mean_free_path_along_best_axis_1e-16_ohm_m2": 41.0, "resistivity_times_mean_free_path_along_worst_axis_1e-16_ohm_m2": 46.7}, "ground_state": {"method": "r²SCAN", "program": "dft", "energy_above_hull_meV_per_atom": 50, "magnetic_order": "none"}, "notes_on_the_results": {"notes": ["The plasma frequency is 1.81 eV in the ab plane and 1.62 along c, with a root mean square of 1.75. On their own k-mesh, these sums have 0.70 states per eV and atom at the Fermi level.", "The resistivity times λ is 41.0 × 10⁻¹⁶ Ω m² in the ab plane and 46.7 along c, with a harmonic mean of 42.7."]}, "run_times": {"this_property": ["r²SCAN single point with band energies (7 atoms, 256 k-points, bands at 48 k-points): 7 s on 4 vCPUs (AMD EPYC).", "r²SCAN single point with band energies, 6 runs (7 atoms, 256 k-points): from 9 s (bands at 132 k-points) to 13 s (bands at 826 k-points) on 16 vCPUs (AMD EPYC), summing to 62 s.", "BoltzTraP2, band interpolation and Boltzmann transport, 4 runs (7 atoms): from 4 s (6 bands, 48 irreducible k-points) to 6 s (6 bands, 826 irreducible k-points) on 4 vCPUs (AMD EPYC), summing to 18 s.", "Together these used 18 vCPU-minutes."]}}